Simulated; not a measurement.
{"film": "amorphous Al₃O₃N", "guest": "V", "method": "Plane-wave PAW DFT in our DFT code, at Γ, in fixed periodic cells with one added atom of the guest. Many starts were proposed by a learned potential, and r²SCAN found every structure here, with a cutoff of 330 eV, coarse grids and a held total spin. Energies are single points at those structures, with a free spin and the program's search for lower electronic states, in r²SCAN, r²SCAN+rVV10 and PBEsol at 570 eV, and in HSE06 and DD-PBE0 at 510 eV. (The cutoffs are smooth, and the program's warnings quote their upper ends, 10% higher.) Another method may prefer another site, spin or path than r²SCAN's. DD-PBE0 is PBE0 with 1/ε∞ of exact exchange, here 0.31. A full shell with a wide gap was tested for a magnetic state only in r²SCAN. There is no spin–orbit coupling, and no thermal or zero-point term. A cell's highest filled and lowest empty Kohn–Sham levels are given where they lie at the guest, shifted for its images, which can put them outside the gap.", "cells": "The film is modelled by 6 periodic cells, with no surface, which were chosen from 12 for a low energy and a wide gap. First the learned potential PET-MAD-S 1.6 quenched them from the melt at a median rate of about 60 K/ps, with springs to keep hot anions from pairing. r²SCAN, in an earlier build of our DFT code, then aged each by keeping whichever of over 100 local disturbances lowered it, and r²SCAN+rVV10 relaxed it to zero stress. This record uses 2 of them.", "check_against_measurements": "We found no measured energy of solution or charge level to check these against. Ten ions' bonds in silica, two silicate glasses and As₂Se₃ were a mean of 3.7% from those in X-ray absorption, and mostly too long, which missed our mark of 3%. The measured ions have compensating charges nearby, which these lack, and six are in a glass of another composition.", "known_errors": "Cells scatter by a median 0.14 eV, and in 10 trials another seed's first search moved the stablest energy by a mean of 0.15 eV (each about 6% of a typical one), and at worst by 0.65 eV. In cells four times as large, 9 energies at charge +1 moved by a mean of 0.02 eV (about 1%), 16 at +2 by 0.10 eV (2%), and 10 at higher charges by 0.25 eV (5%), and at worst by 0.53 eV. About a tenth of charged sites have a potential that is centred away from the guest, and can be further off. VASP's r²SCAN, at the same structures, differed from 21 energies of solution by a mean of 0.04 eV (1.5%). A search twice as hard found a site over 0.1 eV lower for 16 of 81 charges, and ended that much higher for 3. Real films have rarer and deeper sites, and other defects, than a few small cells do, and their density may differ.", "film_alone": {"atoms_in_a_cell": {"Al": 48, "N": 16, "O": 48}, "density_g_per_cm3": 3.19, "r²SCAN_permittivity_at_Γ_as_a_median_of_three_cells": {"static": 8.93, "optical": 3.19}, "gap_at_Γ_eV": {"r²SCAN": 3.8, "r²SCAN+rVV10": 3.74, "PBEsol": 3.14, "HSE06": 4.7, "DD-PBE0": 5.99}}, "definitions": "An energy of solution is that of moving one atom from its own crystal (bcc V, relaxed in each semilocal method on a dense mesh), or from the vacuum, to the lowest site found in a cell. Any electrons go to or from the middle of that method's gap. A real contact sets another Fermi level, and each eV higher adds the charge × 1 eV, so a negative energy needn't mean that the metal dissolves. A charge is the whole cell's, and needn't be the guest's oxidation state. Its images are corrected by Kumagai and Oba's scheme. Charges from 0 to +4 were tried. A learned potential relaxed over 100 starts in a cell, in its voids and its bonds, and at each charge r²SCAN relaxed the lowest few and some others. In cell 1 r²SCAN also started from low sites found there for Ta. In cell 2 r²SCAN also started from low sites found there for Nb. The guest replaces no atom, so a slow reaction with the film could end lower. A charge has values only if r²SCAN leaves no loose electron, hole or spin in the film in at least half of the cells, though the film's own bonds may take up or give a pair of electrons. A level under 0 or over the gap lies in a band. Two of the film's atoms count as bonded up to 0.33 Å over their covalent radii's sum, unless both are Si, Ge, B or P and they share two or more N, O or C neighbours. A bond is listed as broken or made only if their distance also changes by over 0.5 Å, and a metal's contacts with metals, Si or Ge aren't listed.", "stablest_charge_at_mid-gap": {"r²SCAN": "+3", "r²SCAN+rVV10": "+3", "PBEsol": "+3", "HSE06": "+3", "DD-PBE0": "+3"}, "its_mean_energy_of_solution_eV": {"from_its_crystal": {"r²SCAN": -0.28, "r²SCAN+rVV10": -0.49, "PBEsol": 0.13}, "from_the_free_atom": {"r²SCAN": -4.93, "r²SCAN+rVV10": -5.4, "PBEsol": -5.84, "HSE06": -5.09, "DD-PBE0": -5.28}}, "references'_moments_μB": {"the_free_atom": 5.0}, "mean_charge_levels_over_the_valence_edge_eV": {"r²SCAN": {"+4/+3": 0.8, "+3/+1": 2.63, "+1/0": 3.16}, "r²SCAN+rVV10": {"+4/+3": 0.8, "+3/+1": 2.64, "+1/0": 3.11}, "PBEsol": {"+4/+3": 1.01, "+3/+1": 2.34, "+1/0": 2.88}, "HSE06": {"+4/+3": 1.22, "+3/+1": 3.22, "+1/0": 3.88}, "DD-PBE0": {"+4/+3": 1.77, "+3/+1": 3.93, "+1/0": 4.6}}, "methods_agree_on": {"the_stablest_charge": true, "the_sign_from_its_crystal": false, "the_sign_from_the_free_atom": true}, "by_charge": {"0": {"mean_from_its_crystal_eV": {"r²SCAN": 2.44, "r²SCAN+rVV10": 2.3, "PBEsol": 2.98}, "mean_from_the_free_atom_eV": {"r²SCAN": -2.21, "r²SCAN+rVV10": -2.62, "PBEsol": -2.99, "HSE06": -1.81, "DD-PBE0": -1.81}, "r²SCAN_lowest_sites": {"cell 1": {"from_its_crystal_eV": 2.26, "film's_bonds_changed": {"broken": {"Al–O": 3, "Al–N": 2}, "made": {"Al–O": 3}}, "neighbours_Å": "O 2.02, N 2.13, O 2.13, N 2.25, O 2.55, Al 2.83", "guest's_Bader_charge_e": 1.12, "cell's_moment_μB": 3.0, "guest's_Hirshfeld_moment_μB": 2.52, "highest_filled_level": {"over_the_film's_valence_edge_eV": 2.64, "share_on_the_guest": 0.78}, "atoms_within_3.6_Å_of_the_guest_xyz": "O -0.50 -1.91 -0.43; N -1.70 1.20 0.44; O 0.84 1.89 -0.51; N 1.85 -0.68 -1.08; O -0.64 0.08 -2.46; Al 0.39 -2.41 1.06; Al 2.37 1.00 -0.86; Al -0.95 2.59 -0.50; Al 1.80 0.62 2.09; Al 0.95 -0.86 -2.59; Al -2.14 -2.41 0.07; O 3.06 0.88 0.76; Al -1.90 1.50 2.25; O -1.20 -2.49 1.86; O 2.23 -2.27 1.25; Al 2.91 -1.96 -0.41; Al 1.32 3.22 0.58; Al -2.46 -0.37 -2.52"}, "cell 2": {"from_its_crystal_eV": 2.63, "film's_bonds_changed": {"broken": {"Al–O": 2}, "made": {"Al–O": 1}}, "neighbours_Å": "O 2.08, O 2.11, O 2.17, N 2.26, O 2.49, Al 2.56, Al 2.95", "guest's_Bader_charge_e": 1.18, "cell's_moment_μB": 3.0, "guest's_Hirshfeld_moment_μB": 2.52, "highest_filled_level": {"over_the_film's_valence_edge_eV": 1.95, "share_on_the_guest": 0.84}, "atoms_within_3.6_Å_of_the_guest_xyz": "O -1.17 1.68 -0.41; O 0.18 -0.46 -2.05; O -0.97 0.34 1.91; N 1.67 1.46 -0.42; O -2.39 -0.70 0.08; Al -1.36 -1.99 0.86; Al 0.30 2.73 -0.22; Al -2.43 1.04 0.93; Al 2.89 0.08 -0.25; Al 1.42 -2.49 0.67; Al -0.90 -1.91 -2.12; Al -1.30 2.04 -2.20; O -1.36 -2.94 -0.69; N 2.98 -1.41 0.90; Al -0.27 -0.16 3.48; Al 1.66 -0.44 -3.05; Al 1.78 2.16 -2.24"}}}, "+1": {"mean_from_its_crystal_eV": {"r²SCAN": 1.18, "r²SCAN+rVV10": 1.06, "PBEsol": 1.68}, "mean_from_the_free_atom_eV": {"r²SCAN": -3.47, "r²SCAN+rVV10": -3.85, "PBEsol": -4.3, "HSE06": -3.34, "DD-PBE0": -3.41}, "r²SCAN_lowest_sites": {"cell 1": {"from_its_crystal_eV": 1.25, "charge_correction_in_that_eV": 0.23, "film's_bonds_changed": {"broken": {"Al–O": 1}}, "neighbours_Å": "O 1.95, O 2.07, O 2.10, O 2.12, O 2.14, O 2.24, Al 2.43", "guest's_Bader_charge_e": 1.32, "cell's_moment_μB": 2.0, "guest's_Hirshfeld_moment_μB": 1.96, "highest_filled_level": {"over_the_film's_valence_edge_eV": 1.24, "share_on_the_guest": 0.72}, "atoms_within_3.6_Å_of_the_guest_xyz": "O -1.33 1.41 0.21; O 1.90 -0.63 -0.53; O -0.16 0.52 -2.03; O -0.19 -2.08 -0.38; O 0.91 -0.88 1.73; O 1.45 1.63 0.51; Al -1.24 -1.79 1.07; Al 2.46 0.12 1.12; Al 1.51 -2.35 0.36; Al -2.32 0.72 1.51; Al -1.26 2.27 -1.30; Al 1.82 -0.03 -2.27; Al -1.79 -0.01 -2.68; O -2.52 -1.28 -1.73; Al 1.88 2.62 -1.07; Al 0.12 -0.67 3.40; O 0.28 3.18 -1.50"}, "cell 2": {"from_its_crystal_eV": 1.11, "charge_correction_in_that_eV": 0.25, "film's_bonds_changed": "none", "neighbours_Å": "O 2.16, O 2.19, N 2.23, O 2.24, O 2.50", "guest's_Bader_charge_e": 0.98, "cell's_moment_μB": 4.0, "guest's_Hirshfeld_moment_μB": 3.03, "highest_filled_level": {"over_the_film's_valence_edge_eV": 2.5, "share_on_the_guest": 0.63}, "atoms_within_3.6_Å_of_the_guest_xyz": "O 0.29 -1.30 1.70; O -1.95 -0.90 0.44; N 0.59 0.74 -2.02; O 1.71 1.45 0.17; O -0.65 1.75 1.66; Al 1.70 -0.76 -1.90; Al -0.91 1.82 -1.81; Al -1.40 -1.22 2.15; Al 0.59 2.71 0.80; Al 1.79 -2.01 1.13; N 1.72 -2.34 -0.81; O -2.35 0.78 -1.97; N -0.73 3.11 -0.50; Al 2.17 1.79 -1.63; Al 2.83 0.83 1.38; O 1.62 1.12 2.63; Al -1.96 2.63 0.88; Al -2.42 -2.39 -0.46"}}}, "+2": {"mean_from_its_crystal_eV": {"r²SCAN": 0.76, "r²SCAN+rVV10": 0.6, "PBEsol": 1.45}, "mean_from_the_free_atom_eV": {"r²SCAN": -3.89, "r²SCAN+rVV10": -4.31, "PBEsol": -4.52, "HSE06": -4.1, "DD-PBE0": -4.32}, "r²SCAN_lowest_sites": {"cell 1": {"charge_correction_in_that_eV": 0.84, "film's_bonds_changed": {"broken": {"Al–O": 4, "Al–N": 1}, "made": {"Al–O": 4, "Al–N": 1}}, "neighbours_Å": "O 2.07, O 2.12, N 2.23, N 2.29, O 2.31", "guest's_Bader_charge_e": 1.44, "cell's_moment_μB": 3.0, "guest's_Hirshfeld_moment_μB": 2.58, "highest_filled_level": {"over_the_film's_valence_edge_eV": 0.6, "share_on_the_guest": 0.8}, "lowest_empty_level": {"over_the_film's_valence_edge_eV": 2.46, "share_on_the_guest": 0.7}, "atoms_within_3.6_Å_of_the_guest_xyz": "O 0.21 -1.89 -0.80; O -0.75 -0.31 1.95; N -1.02 0.63 -1.88; N 1.90 0.41 1.22; O 0.15 2.31 -0.01; Al 0.47 1.90 -1.91; Al 2.83 -0.01 -0.42; Al 1.85 2.16 0.46; Al 0.67 0.62 2.81; N 2.21 1.49 -1.28; Al -2.35 1.59 -0.86; O -2.20 1.83 0.89; Al -2.35 0.57 2.12; Al -0.92 -1.02 -2.94; Al -1.26 -2.90 -0.81; Al -1.02 -2.17 2.32; Al -0.88 2.96 1.30; Al 1.47 -2.29 -1.97; O 0.74 -2.56 2.24; N -2.05 -2.72 0.84; O 2.89 -1.48 -1.39"}, "cell 2": {"from_its_crystal_eV": 0.31, "charge_correction_in_that_eV": 0.89, "film's_bonds_changed": "none", "neighbours_Å": "O 2.10, O 2.13, O 2.22, O 2.22, N 2.27, N 2.82", "guest's_Bader_charge_e": 1.44, "cell's_moment_μB": 3.0, "guest's_Hirshfeld_moment_μB": 2.58, "highest_filled_level": {"over_the_film's_valence_edge_eV": 0.68, "share_on_the_guest": 0.8}, "lowest_empty_level": {"over_the_film's_valence_edge_eV": 2.81, "share_on_the_guest": 0.42}, "atoms_within_3.6_Å_of_the_guest_xyz": "O 0.30 -1.23 1.67; O -1.88 -0.96 0.33; O -0.65 1.60 1.39; O 1.71 1.42 0.04; N 0.54 0.70 -2.09; Al -1.42 -1.24 2.07; N 1.55 -2.17 -0.90; Al 1.73 -0.72 -2.12; Al -0.94 1.83 -1.96; Al 0.59 2.70 0.67; Al 1.78 -1.99 1.08; O 1.60 1.17 2.49; Al 2.84 0.85 1.27; N -0.73 3.11 -0.64; O -2.38 0.78 -2.08; Al 2.14 1.81 -1.75; Al -1.98 2.61 0.72; Al -0.14 1.25 3.18; Al -2.50 -2.38 -0.57; O -1.61 0.16 3.13"}}}, "+3": {"mean_from_its_crystal_eV": {"r²SCAN": -0.28, "r²SCAN+rVV10": -0.49, "PBEsol": 0.13}, "mean_from_the_free_atom_eV": {"r²SCAN": -4.93, "r²SCAN+rVV10": -5.4, "PBEsol": -5.84, "HSE06": -5.09, "DD-PBE0": -5.28}, "r²SCAN_lowest_sites": {"cell 1": {"from_its_crystal_eV": -0.61, "charge_correction_in_that_eV": 1.15, "film's_bonds_changed": {"broken": {"Al–O": 12, "Al–N": 7}, "made": {"Al–O": 14, "Al–N": 1}}, "neighbours_Å": "N 1.84, N 1.97, N 1.97, O 2.10", "guest's_Bader_charge_e": 1.68, "cell's_moment_μB": 2.0, "guest's_Hirshfeld_moment_μB": 1.7, "highest_filled_level": {"over_the_film's_valence_edge_eV": 1.01, "share_on_the_guest": 0.71}, "atoms_within_3.6_Å_of_the_guest_xyz": "N -1.54 -0.89 -0.47; N 1.52 -1.21 0.32; N -0.30 1.47 1.28; O 0.96 0.11 -1.86; Al 0.76 2.65 0.35; Al 0.61 -2.70 0.96; Al 2.53 -0.75 -1.29; Al -2.90 -0.68 0.75; Al 1.98 -1.03 2.12; Al 0.94 1.93 -2.39; Al 0.19 -1.16 -3.04; O 0.47 -1.94 2.60; O 2.51 2.08 0.39; Al -1.97 2.35 1.16; N 0.13 3.08 -1.27; Al -2.54 -1.03 -1.98; O -2.31 -1.37 2.29"}, "cell 2": {"from_its_crystal_eV": 0.05, "charge_correction_in_that_eV": 1.75, "film's_bonds_changed": {"broken": {"Al–O": 7, "Al–N": 1}, "made": {"Al–O": 5}}, "neighbours_Å": "O 1.94, O 1.96, N 2.09, O 2.10, O 2.23", "guest's_Bader_charge_e": 1.88, "cell's_moment_μB": 2.0, "guest's_Hirshfeld_moment_μB": 1.82, "highest_filled_level": {"over_the_film's_valence_edge_eV": -0.06, "share_on_the_guest": 0.76}, "lowest_empty_level": {"over_the_film's_valence_edge_eV": 2.01, "share_on_the_guest": 0.71}, "atoms_within_3.6_Å_of_the_guest_xyz": "O -1.81 0.64 0.26; O 1.36 0.02 1.41; N 0.41 -2.05 0.02; O 1.19 0.83 -1.52; O -0.16 2.22 0.17; Al 0.12 2.21 -1.59; Al 1.22 -1.79 1.71; O -1.80 -0.85 -1.99; O -0.41 -1.36 2.62; Al 1.65 -2.29 -1.35; Al 1.36 1.44 2.44; Al -3.09 -0.39 -0.40; Al -1.93 2.47 0.77; N -2.74 -2.09 0.31; O 3.06 -1.16 -1.20; O -1.03 1.78 -2.82; Al 2.84 0.39 -2.04; O 0.64 -2.01 -2.83; Al -2.04 -1.99 2.09"}}}, "+4": {"mean_from_its_crystal_eV": {"r²SCAN": 0.82, "r²SCAN+rVV10": 0.58, "PBEsol": 0.69}, "mean_from_the_free_atom_eV": {"r²SCAN": -3.83, "r²SCAN+rVV10": -4.33, "PBEsol": -5.28, "HSE06": -3.96, "DD-PBE0": -4.06}, "r²SCAN_lowest_sites": {"cell 1": {"from_its_crystal_eV": -0.23, "charge_correction_in_that_eV": 2.03, "film's_bonds_changed": {"broken": {"Al–O": 11, "Al–N": 7}, "made": {"Al–O": 13, "Al–N": 1}}, "neighbours_Å": "N 1.74, N 1.90, O 1.91, N 1.95", "guest's_Bader_charge_e": 1.93, "cell's_moment_μB": 1.0, "guest's_Hirshfeld_moment_μB": 0.92, "highest_filled_level": {"over_the_film's_valence_edge_eV": 0.0, "share_on_the_guest": 0.7}, "lowest_empty_level": {"over_the_film's_valence_edge_eV": 1.28, "share_on_the_guest": 0.7}, "atoms_within_3.6_Å_of_the_guest_xyz": "N -1.47 -0.84 -0.39; N -0.22 1.41 1.26; O 1.13 0.51 -1.44; N 1.46 -1.24 0.38; Al 0.90 2.62 0.42; Al 2.47 -0.71 -1.22; Al 0.68 -2.80 1.03; Al -2.89 -0.69 0.84; Al 2.01 -1.03 2.17; Al -1.92 2.33 1.20; Al 1.05 2.09 -2.30; Al -2.41 -1.07 -1.96; O 0.54 -2.00 2.68; O 2.62 2.10 0.46; N 0.33 3.35 -1.14; O -2.24 -1.43 2.36; N -3.29 1.10 0.97"}, "cell 2": {"from_its_crystal_eV": 1.87, "charge_correction_in_that_eV": 3.16, "film's_bonds_changed": {"broken": {"Al–O": 6, "Al–N": 1}, "made": {"Al–O": 6}}, "neighbours_Å": "O 1.68, O 1.86, N 1.96, O 1.98, O 2.49", "guest's_Bader_charge_e": 2.07, "cell's_moment_μB": 1.0, "guest's_Hirshfeld_moment_μB": 0.95, "highest_filled_level": {"over_the_film's_valence_edge_eV": -0.9, "share_on_the_guest": 0.69}, "lowest_empty_level": {"over_the_film's_valence_edge_eV": 0.61, "share_on_the_guest": 0.7}, "atoms_within_3.6_Å_of_the_guest_xyz": "O -1.62 0.13 0.43; O 1.23 0.10 1.40; N 0.30 -1.93 0.02; O 1.01 0.98 -1.40; O -0.70 2.39 0.14; Al 1.10 -1.73 1.75; Al -0.16 2.32 -1.55; O -2.04 -0.76 -2.04; O -0.48 -1.29 2.69; Al 1.51 -2.22 -1.40; Al 1.19 1.54 2.45; Al -3.18 -0.36 -0.46; O 2.87 -1.03 -1.22; Al 2.67 0.52 -2.05; O 0.46 -1.91 -2.83; Al -2.11 -1.83 2.02; N -2.90 -2.07 0.26; O -1.20 1.83 -2.84"}}}}, "doubts": ["The cells are too small for a higher charge, which may be stabler.", "Some of these results are doubtful; see the notes after them."], "notes_on_the_results": {"doubts": ["At charge +1 in cell 1, a site that was lower only by the film's own settling was passed over.", "At charge +1 in cell 2, in PBEsol, much of the spin lies in the film, away from the guest.", "At charge +2 in cell 1, the film ends 0.59 eV lower in r²SCAN once the guest is taken out again, and that gain isn't counted.", "At charge +4, the cells' sites rank quite differently in PBEsol than in r²SCAN, so the mean there is probably too high, and its levels unsure."]}, "run_times": ["the guest's starting places, by geometry alone, 2 runs: 8 to 12 s each on 4 vCPUs (AMD EPYC 9755).", "relaxations with a learned potential, and not DFT, 20 runs (113 atoms): 6 to 18 s each on one shared H100.", "relaxations at each charge, in r²SCAN at the searches' cutoff, in our DFT code, 2 runs (113 atoms): 194 to 226 s each on one H100.", "relaxations at each charge, in r²SCAN at the searches' cutoff, in our DFT code, 11 runs (113 atoms): 126 to 1,945 s each on 4 vCPUs (AMD EPYC 9755).", "relaxations of the film with the guest taken out, in r²SCAN at the searches' cutoff, in our DFT code, 9 runs (112 atoms): 66 to 851 s each on 4 vCPUs (AMD EPYC 9755).", "single points in r²SCAN, with the search for lower states, in our DFT code, 8 runs (112 atoms): 38 to 428 s each on 8 vCPUs (AMD EPYC 9755).", "single points in r²SCAN, then r²SCAN+rVV10, then PBEsol, with the search for lower states, in our DFT code, 12 runs (112 to 113 atoms): 37 to 518 s each on 8 vCPUs (AMD EPYC, AMD EPYC 9755).", "single points in HSE06, then DD-PBE0, with the search for lower states, in our DFT code, 2 runs (112 atoms): 12 to 13 s each on one H200.", "single points in HSE06, then DD-PBE0, with the search for lower states, in our DFT code, 10 runs (113 atoms): 27 to 52 s each on one H100.", "the free atom in r²SCAN, in our DFT code (1 atoms): 92 s on 8 vCPUs (AMD EPYC).", "the free atom in r²SCAN+rVV10, in our DFT code (1 atoms): 97 s on 8 vCPUs (AMD EPYC).", "the free atom in PBEsol, in our DFT code (1 atoms): 85 s on 8 vCPUs (AMD EPYC).", "the free atom in HSE06, in our DFT code (1 atoms): 114 s on 8 vCPUs (AMD EPYC).", "the free atom in DD-PBE0, in our DFT code (1 atoms): 317 s on 8 vCPUs (AMD EPYC 9755).", "the guest's own crystal, relaxed in r²SCAN, in our DFT code (1 atoms): 15 s on 8 vCPUs (AMD EPYC).", "the guest's own crystal, relaxed in r²SCAN+rVV10, in our DFT code (1 atoms): 14 s on 8 vCPUs (AMD EPYC).", "the guest's own crystal, relaxed in PBEsol, in our DFT code (1 atoms): 9 s on 8 vCPUs (AMD EPYC)."]}